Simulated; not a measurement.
{"formula": "YPdSb", "space_group": "F-43m", "property": "point defect", "of": {"defect": "Pd vacancy"}, "method": {"name": "HSE06 supercell at one k-point, with the atoms held where r²SCAN left them after a search in PBEsol, and corrected for its size", "program": "VASP 6.6.1, with our DFT code for the band gap and the permittivities, and pydefect 0.10.1 for the correction"}, "notes": ["Charges from +2 to −2 were calculated, in a supercell of 48 atoms whose images lie 11.4 Å apart. There, at one mean-value k-point, away from Γ, VASP relaxed ten defect structures with PBEsol, and then, with r²SCAN, the best at each charge that the defect held. A relaxation stops, often at its first step in the second functional, once it is predicted to gain under 4 meV more in the first or 8 meV in the second, and that gain is counted. One that runs out of steps may have up to 50 meV left. The size correction (after Kumagai and Oba) uses a static permittivity of 18.0."], "caution": "The crystal's structure or ground state is in some doubt; see the notes after the results.", "structure": {"cell": {"a": 6.575}, "sites": [["Y", "4a", 0, 0, 0], ["Pd", "4c", 0.25, 0.25, 0.25], ["Sb", "4b", 0.5, 0.5, 0.5]], "relaxed_in": "r²SCAN", "starting_structure": "a calculated one from the Materials Project"}, "values": {"host_band_gap_eV": 0.43, "stable_charges": [0], "transition_levels": []}, "ground_state": {"method": "r²SCAN", "program": "our DFT code", "energy_above_hull_meV_per_atom": 0, "magnetic_order": "none"}, "notes_on_the_results": {"notes": ["VASP then ran HSE06 on one of the defect's structures and on the perfect cell, with the atoms held. Those are the states that were stable in r²SCAN or might become so, and the hybrid hasn't tested any other charge. The valence-band top is the perfect cell's highest level, moved by r²SCAN's step from its k-point to the true top, and the gap of 0.4 eV is HSE06's by our DFT code. These values leave out spin–orbit coupling, which narrows the ground state's gap by 0.08 eV.", "The defect is neutral at every Fermi level, with no level found in the gap. No positive state was found to be stable in the gap. No negative state was found to be stable in the gap.", "Counting from the valence-band top, the study from r²SCAN's energies, in the same gap, has no level in the gap.", "At a charge of 0, its 4 nearest Y (at first 2.85 Å away) move about 0.15 Å inwards, and its 4 nearest Sb (at first 2.85 Å away) move about 0.05 Å outwards.", "The remaining notes are on the crystal's structure and ground state.", "Without spin–orbit coupling, a narrow gap in r²SCAN of a compound of Sb, Te, Hg or Tl can be too wide as well as too narrow."], "on_the_method": {"known_error": "This sort of defect wasn't checked systematically, but donors' levels deeper than 0.1 eV were 0.3 eV from measured ones on average, and anion vacancies' 0.5 eV."}}, "run_times": {"this_property": ["Our DFT code, r²SCAN single point (3 atoms, 5×5×5 k-mesh): 2 s on 4 vCPUs (AMD EPYC 9R45).", "Our DFT code, HSE06 single point with band energies (3 atoms, 6×6×6 k-mesh, bands at 1 k-point): 12 s on 16 vCPUs (AMD EPYC).", "Our DFT code, r²SCAN single point with band energies (3 atoms, 7×7×7 k-mesh, bands at 4 k-points): 3 s on 4 vCPUs (AMD EPYC).", "Our DFT code, r²SCAN DFPT Γ-point phonons, permittivity and Born charges with their ground state (3 atoms, 7×7×7 k-mesh, further k-points of its own for the field's response): 26 s on 4 vCPUs (AMD EPYC).", "pydefect, finite-size charge corrections, 8 runs: 2 s each on 4 vCPUs (Intel Xeon), summing to 16 s.", "Its runs, timed or not, include those on the perfect crystal, and the semilocal search for the defect's structures."]}}